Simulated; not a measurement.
{"formula": "GeSb4Te7", "space_group": "P-3m1", "property": "shifts of the vibrations at Γ with pressure", "method": {"name": "harmonic modes at Γ, from force constants by displacements in r²SCAN+rVV10, in cells with 1% less and more volume, with the shape and atoms relaxed", "program": "The DFT code, with our own scripts for the modes and their slopes", "known_error": "In our tests on 14 insulators without moments, half of 62 measured slopes, all under 10 cm⁻¹ per GPa, were met within 0.4, and nine in ten within 1.1."}, "notes": ["A Grüneisen parameter is −d ln ν/d ln V, and a slope is that times the frequency over the bulk modulus, both at zero pressure and 0 K.", "Under 50 cm⁻¹ neither a Grüneisen parameter nor a slope counts as a value, since a small error in the forces can change them much.", "In our tests, two codes' Grüneisen parameters differed by up to 0.15 for lines above 170 cm⁻¹, and mostly by up to 0.4 for those from 90 to 150, and none under 90 was compared. For a line near 90 cm⁻¹ that pressure softens fast, they were −5.9 and −4.4.", "Polar modes are taken at their transverse frequencies.", "The values leave out spin–orbit coupling.", "The remaining notes are on the crystal's structure and ground state.", "Without spin–orbit coupling, a narrow gap in r²SCAN+rVV10 of a compound of Sb, Te, Hg or Tl can be too wide as well as too narrow.", "With spin–orbit coupling a gap in r²SCAN+rVV10 is usually too narrow, so it needn't be nearer the real one than the gap without."], "caution": "Some of these results are doubtful; see the notes after them.", "values": {"highest_mode_slope_cm-1_per_GPa": 2.3, "highest_mode_gruneisen_parameter": 0.4, "least_gruneisen_parameter_of_modes_from_50_cm-1": 0.1, "modes": [{"frequency_cm-1": 10, "symmetry": "Eu", "allowed_in": "infrared", "gruneisen_parameter": null, "slope_cm-1_per_GPa": null, "kinetic_energy_and_motion": "Sb 48%, Te 34%, Ge 18%"}, {"frequency_cm-1": 24, "symmetry": "A2u", "allowed_in": "infrared", "gruneisen_parameter": null, "slope_cm-1_per_GPa": null, "kinetic_energy_and_motion": "Te 61%, Sb 34%"}, {"frequency_cm-1": 31, "symmetry": "Eu", "allowed_in": "infrared", "gruneisen_parameter": null, "slope_cm-1_per_GPa": null, "kinetic_energy_and_motion": "Te 53%, Sb 30%, Ge 17%"}, {"frequency_cm-1": 34, "symmetry": "Eg", "allowed_in": "Raman", "gruneisen_parameter": null, "slope_cm-1_per_GPa": null, "kinetic_energy_and_motion": "Sb 57%, Te 43%"}, {"frequency_cm-1": 47, "symmetry": "Eg", "allowed_in": "Raman", "gruneisen_parameter": null, "slope_cm-1_per_GPa": null, "kinetic_energy_and_motion": "Sb 57%, Te 43%"}, {"frequency_cm-1": 49, "symmetry": "A1g", "allowed_in": "Raman", "gruneisen_parameter": null, "slope_cm-1_per_GPa": null, "kinetic_energy_and_motion": "Te 61%, Sb 39%"}, {"frequency_cm-1": 67, "symmetry": "Eu", "allowed_in": "infrared", "gruneisen_parameter": 1.0, "slope_cm-1_per_GPa": 2.1, "kinetic_energy_and_motion": "Te 47%, Ge 34%, Sb 19%"}, {"frequency_cm-1": 67, "symmetry": "A1g", "allowed_in": "Raman", "gruneisen_parameter": 1.4, "slope_cm-1_per_GPa": 3.2, "kinetic_energy_and_motion": "Te 64%, Sb 36%"}, {"frequency_cm-1": 80, "symmetry": "Eu", "allowed_in": "infrared", "gruneisen_parameter": 3.8, "slope_cm-1_per_GPa": 9.8, "kinetic_energy_and_motion": "Te 50%, Sb 47%; stretches Sb–Te"}, {"frequency_cm-1": 89, "symmetry": "A2u", "allowed_in": "infrared", "gruneisen_parameter": 0.7, "slope_cm-1_per_GPa": 1.9, "kinetic_energy_and_motion": "Te 79%"}, {"frequency_cm-1": 102, "symmetry": "Eg", "allowed_in": "Raman", "gruneisen_parameter": 1.5, "slope_cm-1_per_GPa": 4.8, "kinetic_energy_and_motion": "Te 65%, Sb 35%; stretches Sb–Te"}, {"frequency_cm-1": 103, "symmetry": "Eu", "allowed_in": "infrared", "gruneisen_parameter": 0.5, "slope_cm-1_per_GPa": 1.8, "kinetic_energy_and_motion": "Te 99%"}, {"frequency_cm-1": 107, "symmetry": "Eg", "allowed_in": "Raman", "gruneisen_parameter": 0.6, "slope_cm-1_per_GPa": 2.1, "kinetic_energy_and_motion": "Te 91%"}, {"frequency_cm-1": 114, "symmetry": "Eg", "allowed_in": "Raman", "gruneisen_parameter": 0.9, "slope_cm-1_per_GPa": 3.4, "kinetic_energy_and_motion": "Te 58%, Sb 42%; stretches Sb–Te"}, {"frequency_cm-1": 114, "symmetry": "A2u", "allowed_in": "infrared", "gruneisen_parameter": 0.5, "slope_cm-1_per_GPa": 1.8, "kinetic_energy_and_motion": "Te 96%; stretches Sb–Te"}, {"frequency_cm-1": 117, "symmetry": "Eu", "allowed_in": "infrared", "gruneisen_parameter": 0.9, "slope_cm-1_per_GPa": 3.6, "kinetic_energy_and_motion": "Te 55%, Ge 23%, Sb 21%"}, {"frequency_cm-1": 118, "symmetry": "A1g", "allowed_in": "Raman", "gruneisen_parameter": 0.7, "slope_cm-1_per_GPa": 2.8, "kinetic_energy_and_motion": "Te 100%"}, {"frequency_cm-1": 140, "symmetry": "A2u", "allowed_in": "infrared", "gruneisen_parameter": 0.1, "slope_cm-1_per_GPa": 0.6, "kinetic_energy_and_motion": "Ge 52%, Te 33%"}, {"frequency_cm-1": 165, "symmetry": "A2u", "allowed_in": "infrared", "gruneisen_parameter": 0.5, "slope_cm-1_per_GPa": 2.9, "kinetic_energy_and_motion": "Sb 48%, Te 36%, Ge 17%; stretches Sb–Te"}, {"frequency_cm-1": 170, "symmetry": "A2u", "allowed_in": "infrared", "gruneisen_parameter": 0.49, "slope_cm-1_per_GPa": 2.7, "kinetic_energy_and_motion": "Sb 59%, Te 33%; stretches Sb–Te"}, {"frequency_cm-1": 172, "symmetry": "A1g", "allowed_in": "Raman", "gruneisen_parameter": 0.47, "slope_cm-1_per_GPa": 2.6, "kinetic_energy_and_motion": "Sb 61%, Te 39%; stretches Sb–Te"}, {"frequency_cm-1": 174, "symmetry": "A1g", "allowed_in": "Raman", "gruneisen_parameter": 0.4, "slope_cm-1_per_GPa": 2.3, "kinetic_energy_and_motion": "Sb 64%, Te 36%; stretches Sb–Te"}], "bulk_modulus_GPa": 31, "percent_change_of_axes_for_1_percent_of_volume": {"a": 0.18, "c": 0.64}}, "structure": {"cell": {"a": 4.27, "c": 24.055}, "sites": [["Ge", "1a", 0, 0, 0], ["Sb", "2d", "1/3", "2/3", 0.1528], ["Sb", "2d", "1/3", "2/3", 0.4176], ["Te", "1b", 0, 0, 0.5], ["Te", "2c", 0, 0, 0.2234], ["Te", "2d", "1/3", "2/3", 0.6533], ["Te", "2d", "1/3", "2/3", 0.9304]], "relaxed_in": "r²SCAN+rVV10", "starting_structure": "a calculated one from the Materials Project"}, "ground_state": {"method": "r²SCAN+rVV10", "program": "dft", "energy_above_hull_meV_per_atom": 2, "magnetic_order": "none"}, "notes_on_the_results": {"notes": ["The lowest frequency is too near zero to tell whether the crystal would distort, since for such a vibration a real one under 20 cm⁻¹ can't be told from an imaginary one.", "In its harmonic spectrum, by frozen waves, a mode at Γ or on the zone's boundary is too soft, beside the calculation's noise, to be sure of its frequency or that it's real."]}, "run_times": {"this_property": ["r²SCAN+rVV10 relaxation in a fixed cell, 7 runs (12 atoms, 144 k-points): from 6 s (1 step) to 16 s (5 steps) on 16 vCPUs (AMD EPYC), summing to 71 s.", "r²SCAN+rVV10 finite-difference Γ-point phonons with their ground state, 4 runs (12 atoms): from 1.8 min (144 k-points) to 6.0 min (450 k-points) on 16 vCPUs (AMD EPYC), summing to 19 min.", "Together these used 5.3 vCPU-hours."]}}